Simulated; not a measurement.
{"formula": "Mg6Ge2Si", "space_group": "Immm", "property": "dielectric response", "method": {"name": "r²SCAN perturbation theory, at 0 K", "program": "dft", "known_error": "In our tests against measurements, in r²SCAN, electronic permittivities of main-group and closed-shell compounds were typically 4% too high (65 crystals), and static ones under 20 were 4% off (85, mostly measured at room temperature)."}, "notes": ["In our tests on crystals that have gaps under 1.5 eV and no Pb or Bi, the electronic permittivity was up to 40% off.", "The indices and the reflectance, at normal incidence, hold well below the gap and above the vibrations, and the polarisability is by Clausius and Mossotti's relation. A single permittivity is a mean over directions, and the single index and the reflectance follow from the mean electronic permittivity. The principal indices are listed lowest first, and the birefringence is their spread.", "Tensors have x along a and y in the plane of a and b, and a Born tensor is that of the atom at its site's listed position, with a row for each direction of the field. An element's sites are numbered in the structure's order.", "The listed frequencies are harmonic, at Γ and transverse, with each degenerate set given once. Stability away from Γ wasn't calculated."], "caution": "Some of these results are doubtful; see the notes after them.", "values": {"static_permittivity": 19.6, "electronic_permittivity": 12.9, "ionic_permittivity": 6.69, "refractive_index": 3.6, "principal_refractive_indices": [3.596, 3.598, 3.6], "birefringence": 0.004, "reflectance_below_the_gap": 0.319, "electronic_polarisability_Å3_per_formula_unit": 36.8, "static_permittivity_tensor": [[19.7, 0, 0], [0, 19.6, 0], [0, 0, 19.6]], "electronic_permittivity_tensor": [[13.0, 0, 0], [0, 12.9, 0], [0, 0, 12.9]], "born_charges_e": [{"site": "Mg1", "mean": 1.77, "tensor": [[1.79, 0, 0], [0, 1.77, 0], [0, 0, 1.76]]}, {"site": "Mg2", "mean": 1.76, "tensor": [[1.75, 0, 0], [0, 1.76, -0.01], [0, -0.01, 1.76]]}, {"site": "Ge", "mean": -3.44, "tensor": [[-3.46, 0, 0], [0, -3.44, 0], [0, 0, -3.43]]}, {"site": "Si", "mean": -3.69, "tensor": [[-3.66, 0, 0], [0, -3.7, 0], [0, 0, -3.71]]}], "infrared_active_frequencies_cm-1": [142, 152, 177, 194, 216, 236, 242, 277, 287, 291, 317], "permittivity_that_each_adds": [0.03, 0.15, 0.06, 0.69, 1.26, 1.58, 0.76, 0.62, 0.89, 0.5, 0.17], "other_optical_frequencies_cm-1": [121, 131, 159, 169, 184, 184, 210, 252, 257, 263, 263, 263, 306], "highest_polar_longitudinal_frequency_cm-1": 332}, "structure": {"cell": {"a": 4.495, "b": 6.357, "c": 13.485}, "sites": [["Mg", "4g", 0, 0.2509, 0], ["Mg", "8l", 0, 0.2495, 0.3338], ["Ge", "4i", 0, 0, 0.1667], ["Si", "2c", 0.5, 0.5, 0]], "relaxed_in": "r²SCAN", "starting_structure": "a calculated one from the Materials Project"}, "ground_state": {"method": "r²SCAN", "program": "dft", "energy_above_hull_meV_per_atom": 0, "magnetic_order": "none"}, "notes_on_the_results": {"notes": ["The k-mesh may be coarse for the vibrations. It wasn't refined further, since a small error in their forces would change the static permittivity by under 4%.", "The least direct gap is only 0.69 eV in r²SCAN, whose gaps are usually too narrow, so the electronic permittivity and the figures that grow with it may be too large. In our tests r²SCAN's ε∞ was 7% above measurement in GaAs, but 29% in Cu₂O, whose band edge has d states.", "Of the 6.69 that the ions add to the mean permittivity, 1.58 comes from the vibration at 236 cm⁻¹ (kinetic energy 68% Mg and 24% Ge), 1.26 from that at 216 cm⁻¹ (58% Mg and 41% Ge) and 0.89 from that at 287 cm⁻¹ (79% Si and 21% Mg). The lowest vibration that adds 0.1 or more is at 152 cm⁻¹ (40% Mg, 30% Si and 30% Ge), and adds 0.15. The polar vibrations' mean frequency, weighted by what each adds and taken over inverse squares, is 234 cm⁻¹.", "The lowest optical vibration's kinetic energy is 84% Ge and 16% Mg, and the highest one's 71% Mg and 28% Si.", "The structure's symmetry forbids piezoelectricity.", "The remaining notes are on the crystal's structure and ground state.", "In r²SCAN, a gap as narrow as this crystal's is often half the real one, or less."]}, "run_times": {"this_property": ["r²SCAN DFPT Γ-point phonons, permittivity and Born charges with their ground state (9 atoms, 192 k-points, further k-points of its own for the field's response): 40 s on 16 vCPUs (AMD EPYC)."]}}